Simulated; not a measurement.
{"formula": "Ca2GaSi2", "space_group": "C2/m", "property": "electric field gradients and quadrupole couplings", "method": {"name": "r²SCAN", "program": "dft", "known_error": "In our tests on 74 crystals, 83 quadrupole couplings of various elements lay typically 10% from the measured ones, and within 25% four times in five, though small ones can be far off."}, "notes": ["The gradients are for atoms at rest. Vzz is the tensor's principal value of largest size. A coupling is the size of eQVzz/h, for the isotope's tabulated quadrupole moment Q (Stone, IAEA, INDC(NDS)-0833, 2021). A site's number counts its element's sites in the structure's order."], "caution": "Some of these results are doubtful; see the notes after them.", "structure": {"cell": {"a": 11.124, "b": 4.263, "c": 10.479, "beta": 115.64}, "sites": [["Ca", "4i", 0.108, 0, 0.409], ["Ca", "4i", 0.2828, 0, 0.8438], ["Ga", "4i", 0.4529, 0, 0.1935], ["Si", "4i", 0.048, 0, 0.9222], ["Si", "4i", 0.3933, 0, 0.3926]], "relaxed_in": "r²SCAN", "starting_structure": "a calculated one from the Alexandria database"}, "values": {"sites": {"Ca1": {"Vzz_1e21_V_per_m2": 1.11, "asymmetry": 0.74, "isotope": "43Ca", "quadrupole_coupling_size_MHz": 1.1, "highest_NQR_line_MHz": 0.222}, "Ca2": {"Vzz_1e21_V_per_m2": -0.5, "asymmetry": 0.96, "isotope": "43Ca", "quadrupole_coupling_size_MHz": 0.497, "highest_NQR_line_MHz": 0.096}, "Ga": {"Vzz_1e21_V_per_m2": 1.76, "asymmetry": 0.33, "Vzz_axis": "along b", "isotope": "69Ga", "quadrupole_coupling_size_MHz": 7.29, "highest_NQR_line_MHz": 3.71}, "Si1": {"Vzz_1e21_V_per_m2": 1.25, "asymmetry": 0.15}, "Si2": {"Vzz_1e21_V_per_m2": 2.92, "asymmetry": 0.86}}}, "ground_state": {"method": "r²SCAN", "program": "dft", "energy_above_hull_meV_per_atom": 56, "magnetic_order": "none"}, "notes_on_the_results": {"notes": ["By Löwdin's projections, Ga's p orbital along the axis of Vzz holds 0.76 electrons, and the two across it 0.88 each on average. These counts move charge from anions to cations, so they compare only between sites with like neighbours, and to about 0.03 electron. In our tests an imbalance of under 0.2 electron followed the gradient poorly.", "At Ca1, Ca2, Si1 and Si2, a coarser mesh of k-points may change the gradient by up to a quarter, or by 0.04 × 10²¹ V/m² where it is small.", "Where the asymmetry is near 1, Vzz's sign and axis say little."]}, "run_times": {"this_property": ["r²SCAN single point with electric field gradients, 2 runs (10 atoms): 14 s (1,920 k-points) and 29 s (960 k-points) on 16 vCPUs.", "r²SCAN single point (10 atoms, 480 k-points): 17 s on 16 vCPUs (Intel Xeon).", "Together these used 16 vCPU-minutes."]}}